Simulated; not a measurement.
{"formula": "CaBi2PdO6", "space_group": "R3", "property": "Raman spectrum", "method": {"name": "harmonic modes at Γ, from force constants, Born charges and Raman tensors by perturbation theory in r²SCAN, with Placzek's formula for a powder's areas at 532 nm and 300 K, off resonance", "program": "The DFT code, with our own scripts for the modes, their symmetries and their areas", "known_error": "In our tests on 40 insulators, half of 110 measured Raman lines were met within 1.4%, and nine in ten within 7%; the line of largest area was the one that is measured strongest in 8 of 10 crystals (whose spectra we took from memory), and no efficiency was set against a measured one."}, "notes": ["Strongest means of largest area. Widths aren't calculated, and a narrow line may stand taller.", "Only a few kinds of bond are examined in naming a mode's motion, so it may also stretch others.", "The vibrations are calculated without spin–orbit coupling, which can shift them with such heavy atoms.", "Stability away from Γ wasn't calculated.", "The remaining notes are on the crystal's structure and ground state.", "In our tests on compounds of Rh, Ir, Pd, Pt or Au with oxygen or a halogen, the gap in r²SCAN was typically 30 to 50% narrower than HSE06's, which may itself be too wide."], "caution": "Some of these results are doubtful; see the notes after them.", "structure": {"cell": {"a": 5.8, "c": 14.47}, "sites": [["Ca", "3a", 0, 0, 0], ["Bi", "3a", 0, 0, 0.2189], ["Bi", "3a", 0, 0, 0.7254], ["Pd", "3a", 0, 0, 0.5151], ["O", "9b", 0.0062, 0.4121, 0.7779], ["O", "9b", 0.0457, 0.7636, 0.602]], "relaxed_in": "r²SCAN", "starting_structure": "a calculated one from the Alexandria database"}, "values": {"lines_allowed_by_symmetry": 18, "strongest_line_cm-1": 66, "strongest_line_percent_of_area": 31, "strongest_line_efficiency_1e-9_per_cm_per_sr": 3200, "total_efficiency_1e-9_per_cm_per_sr": 10000, "lines": [{"frequency_cm-1": 66, "symmetry": "E", "area_percent_of_strongest": 100, "kinetic_energy_and_motion": "Bi 75%"}, {"frequency_cm-1": 107, "symmetry": "A", "area_percent_of_strongest": 5, "kinetic_energy_and_motion": "Bi 93%"}, {"frequency_cm-1": 135, "symmetry": "E", "area_percent_of_strongest": 23, "kinetic_energy_and_motion": "Bi 56%, O 20%, Pd 19%"}, {"frequency_cm-1": 141, "symmetry": "A", "area_percent_of_strongest": 42, "kinetic_energy_and_motion": "O 34%, Bi 32%, Pd 28%; stretches Bi–O"}, {"frequency_cm-1": 227, "symmetry": "E", "area_percent_of_strongest": 3, "kinetic_energy_and_motion": "O 89%; turns PdO₆ groups"}, {"frequency_cm-1": 235, "symmetry": "A", "area_percent_of_strongest": 32, "kinetic_energy_and_motion": "O 88%; turns PdO₆ groups"}, {"frequency_cm-1": 256, "symmetry": "A", "area_percent_of_strongest": "<1", "kinetic_energy_and_motion": "Ca 57%, O 37%"}, {"frequency_cm-1": 258, "symmetry": "E", "area_percent_of_strongest": 6, "kinetic_energy_and_motion": "Ca 61%, O 34%"}, {"frequency_cm-1": 273, "symmetry": "A", "area_percent_of_strongest": 5, "kinetic_energy_and_motion": "O 76%, Ca 21%; bends PdO₆ groups"}, {"frequency_cm-1": 287, "symmetry": "E", "area_percent_of_strongest": 23, "kinetic_energy_and_motion": "O 81%; bends PdO₆ groups"}, {"frequency_cm-1": 357, "symmetry": "E", "area_percent_of_strongest": 14, "kinetic_energy_and_motion": "O 77%, Pd 20%; bends PdO₆ groups"}, {"frequency_cm-1": 373, "symmetry": "A", "area_percent_of_strongest": 1, "kinetic_energy_and_motion": "O 69%, Pd 25%; bends PdO₆ groups"}, {"frequency_cm-1": 374, "symmetry": "E", "area_percent_of_strongest": 9, "kinetic_energy_and_motion": "O 86%; bends PdO₆ groups"}, {"frequency_cm-1": 448, "symmetry": "A", "area_percent_of_strongest": "<1", "kinetic_energy_and_motion": "O 96%; bends PdO₆ groups"}, {"frequency_cm-1": 477, "symmetry": "E", "area_percent_of_strongest": 3, "kinetic_energy_and_motion": "O 91%; stretches Pd–O antisymmetrically"}, {"frequency_cm-1": 518, "symmetry": "A", "area_percent_of_strongest": "<1", "kinetic_energy_and_motion": "O 85%; stretches Pd–O antisymmetrically"}, {"frequency_cm-1": 610, "symmetry": "E", "area_percent_of_strongest": 25, "kinetic_energy_and_motion": "O 93%; stretches Pd–O antisymmetrically"}, {"frequency_cm-1": 640, "symmetry": "A", "area_percent_of_strongest": 30, "kinetic_energy_and_motion": "O 98%; stretches Pd–O"}], "optical_modes_by_where_symmetry_allows_them": {"Raman and infrared": "9A + 9E"}, "mean_electronic_permittivity": 6.76}, "ground_state": {"method": "r²SCAN", "program": "dft", "energy_above_hull_meV_per_atom": 58, "magnetic_order": "none"}, "notes_on_the_results": {"notes": ["For the three strongest lines, the sites with at least 15% of the kinetic energy are: Bi2 (48%) and Bi1 (27%) in the E line at 66 cm⁻¹; Pd (28%), Bi2 (20%), O2 (17%) and O1 (17%) in the A line at 141 cm⁻¹; O2 (60%) and O1 (29%) in the A line at 235 cm⁻¹. An element's sites are numbered in the structure's order.", "With a least direct gap of only 1.54 eV in r²SCAN, the Raman strengths are rough, and in our test a gap of 1.2 eV gave ZnO the wrong strongest line. They grow fast as a gap narrows, so any error in the gap shows in them, and a laser of 2.33 eV that is near the real gap, or above it, gives other strengths, by resonance.", "Polar modes are given at their transverse frequencies, with only the Raman area that is scattered within about 15 cm⁻¹ of those. Their longitudinal and oblique waves scatter at other frequencies, up to 650 cm⁻¹, and are left out of the lines, the total and the shares."]}, "run_times": {"this_property": ["r²SCAN DFPT Γ-point phonons, permittivity and Born charges with their ground state (10 atoms, 5×5×5 k-mesh, further k-points of its own for the field's response): 28 s on 16 vCPUs (AMD EPYC).", "r²SCAN DFPT Raman tensors and χ⁽²⁾ with their ground state (10 atoms, 4×4×4 k-mesh, further k-points of its own for the field's response): 30 s on 16 vCPUs (AMD EPYC).", "Together these used 15 vCPU-minutes."]}}